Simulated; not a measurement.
{"material": "monolayer h-BN on Ru(10-11)", "family": "monolayer boron nitride on conductors", "design": {"channel": "h-BN", "contact": "Ru", "face": "(10-11)"}, "system": "monolayer h-BN on Ru(10-11)", "channel": "h-BN", "contact": "Ru", "contact_structure": "hcp", "contact_face": "(10-11)", "method": "One unstrained sheet on a slab of the contact, relaxed in r²SCAN+rVV10 by our DFT code, with 0.1 eV of Gaussian smearing, from a structure that the learned potential PET-MAD had chosen and relaxed. The free sheet's HSE06 band edges, with spin–orbit shifts from r²SCAN in VASP, are placed by the electrostatic potential at the sheet's innermost atoms. The values are the cells' weighted mean.", "check_against_measurements": {"summary": "Against published spectra on nine clean conductors (graphite, and faces of Cu, Ni, Pt, Ir, Rh and Ru, such as those of Fernandez et al.), the hole barriers were all too low, by 0.49 eV on average. The change from one contact to another was 0.40 eV off (root mean square), against 0.93 for predicting no change, or 0.39 against 0.52 without Ni. Rh counts at the upper of its two bands, and Ru at an upper band that was read by eye from a figure of Brugger et al. (2008). With the value that they state, the change is 1.14 eV off, against 1.44. A tenth measured contact gave no result. The other properties, the metallic compounds and the layered conductors but graphite weren't compared. These figures are from single relaxations, with no second start close to the contact.", "properties": {"hole barrier": {"bar": "missed, with an error in a change of 1.14 eV if Ru counts at its source's own value, against a bar of 0.40 and 1.44 for predicting no change, though the least resolved change rests on the 0.40 eV that its upper band gives", "least_change_taken_as_resolved": "0.4 eV"}}}, "known_limit": "A grown sheet's large moiré, with its tightly and loosely bound regions, isn't represented. Free h-BN's calculated conduction edge lies at Γ and near the vacuum level, so it is probably a diffuse state outside the sheet, which a contact would move. It was shifted rigidly all the same. The barrier to the sheet's own band at K is about 0.5 eV higher.", "limits": "This is an ideal, clean and static contact to an undoped sheet, unlike a metal that is evaporated straight onto one. The free sheet's edges are moved rigidly, which leaves out the contact's screening of the gap and the mixing of their states. Barriers read from transistors can be far lower. Only pure Fe, Co and Ni have spin, and no charge density wave is looked for, though a contact's free top layer can relax into one. The sheet can shift one thin slab's work function by up to about 0.3 eV.", "definitions": "The electron barrier is the sheet's conduction edge less the Fermi level, and the hole barrier the Fermi level less its valence edge. The spacing is between the two facing planes of atoms. The work of separation parts the two without letting either relax.", "free_sheet": {"structure": "honeycomb", "lattice_A": [2.499, 2.499], "ionisation_energy_eV": 6.576, "electron_affinity_eV": 0.955}, "values": {"electron_barrier_eV": 2.332, "hole_barrier_eV": 3.289, "work_function_of_slab_underside_eV": 5.064, "vacuum_level_change_on_adding_sheet_eV": -1.383, "rigid_work_of_separation_J_per_m2": 0.638, "spacing_between_outer_planes_A": 2.809}, "cells": [{"contact_thickness": "10 planes", "contact_strains": [0.039, -0.0447], "area_A2": 64.92, "weight": 0.5, "values": {"electron_barrier_eV": 2.322, "hole_barrier_eV": 3.298, "work_function_of_slab_underside_eV": 5.062, "vacuum_level_change_on_adding_sheet_eV": -1.377, "rigid_work_of_separation_J_per_m2": 0.655, "spacing_between_outer_planes_A": 2.79}, "largest_force_eV_per_A": 0.022, "structure_from_learned_potential": {"cell_A": [[4.999, 0.0, 0.0], [-2.499, 12.987, 0.0], [0.0, 0.0, 25.592]], "symbols": ["B", "N", "B", "N", "B", "N", "B", "N", "B", "N", "B", "N", "B", "N", "B", "N", "B", "N", "B", "N", "B", "N", "B", "N", "Ru", "Ru", "Ru", "Ru", "Ru", "Ru", "Ru", "Ru", "Ru", "Ru", "Ru", "Ru", "Ru", "Ru", "Ru", "Ru", "Ru", "Ru", "Ru", "Ru", "Ru", "Ru", "Ru", "Ru", "Ru", "Ru", "Ru", "Ru", "Ru", "Ru", "Ru", "Ru", "Ru", "Ru", "Ru", "Ru", "Ru", "Ru", "Ru", "Ru", "Ru", "Ru", "Ru", "Ru", "Ru", "Ru", "Ru", "Ru", "Ru", "Ru"], "positions_A": [[-0.085, 5.969, 17.869], [-0.091, 7.372, 18.246], [2.403, 5.97, 17.862], [2.409, 7.373, 18.244], [1.157, 8.095, 18.361], [1.153, 9.529, 18.583], [-0.096, 10.26, 18.592], [-0.1, 11.713, 18.577], [-1.35, 12.432, 18.461], [-1.355, 13.865, 18.195], [3.658, 8.097, 18.354], [3.653, 9.534, 18.569], [2.401, 10.261, 18.592], [2.398, 11.716, 18.586], [1.144, 12.437, 18.473], [1.136, 13.874, 18.228], [-0.11, 14.57, 17.99], [-0.118, 16.012, 17.671], [-1.354, 16.756, 17.606], [-1.338, 18.223, 17.756], [2.389, 14.562, 17.986], [2.391, 15.999, 17.686], [1.144, 16.75, 17.522], [1.166, 18.223, 17.71], [0.055, -0.007, 15.38], [-0.374, 2.624, 15.442], [-0.994, 5.25, 15.432], [-1.466, 7.834, 15.376], [-1.955, 10.4, 15.389], [2.628, 0.753, 15.104], [2.147, 3.346, 15.19], [1.575, 5.978, 15.152], [1.107, 8.58, 15.125], [0.611, 11.16, 15.127], [-1.149, 11.99, 13.427], [0.85, 1.6, 13.427], [0.35, 4.197, 13.427], [-0.15, 6.795, 13.427], [-0.649, 9.392, 13.427], [1.408, 12.689, 13.12], [3.408, 2.299, 13.12], [2.908, 4.897, 13.12], [2.408, 7.494, 13.12], [1.908, 10.092, 13.12], [0.201, 10.992, 11.353], [2.2, 0.602, 11.353], [1.7, 3.199, 11.353], [1.201, 5.797, 11.353], [0.701, 8.394, 11.353], [-2.24, 11.691, 11.035], [-0.241, 1.301, 11.035], [-0.741, 3.899, 11.035], [-1.24, 6.496, 11.035], [-1.74, 9.094, 11.035], [1.551, 9.994, 9.267], [1.051, 12.591, 9.267], [3.051, 2.201, 9.267], [2.551, 4.799, 9.267], [2.051, 7.396, 9.267], [-0.89, 10.693, 8.972], [1.109, 0.303, 8.972], [0.61, 2.901, 8.972], [0.11, 5.498, 8.972], [-0.39, 8.096, 8.972], [2.901, 8.996, 7.262], [2.401, 11.593, 7.262], [4.401, 1.204, 7.262], [3.901, 3.801, 7.262], [3.401, 6.398, 7.262], [0.46, 9.696, 7.0], [-0.04, 12.293, 7.0], [1.96, 1.903, 7.0], [1.46, 4.5, 7.0], [0.96, 7.098, 7.0]]}, "structure_after_dft": {"cell_A": [[4.999, 0.0, 0.0], [-2.499, 12.987, 0.0], [0.0, 0.0, 25.592]], "symbols": ["B", "N", "B", "N", "B", "N", "B", "N", "B", "N", "B", "N", "B", "N", "B", "N", "B", "N", "B", "N", "B", "N", "B", "N", "Ru", "Ru", "Ru", "Ru", "Ru", "Ru", "Ru", "Ru", "Ru", "Ru", "Ru", "Ru", "Ru", "Ru", "Ru", "Ru", "Ru", "Ru", "Ru", "Ru", "Ru", "Ru", "Ru", "Ru", "Ru", "Ru", "Ru", "Ru", "Ru", "Ru", "Ru", "Ru", "Ru", "Ru", "Ru", "Ru", "Ru", "Ru", "Ru", "Ru", "Ru", "Ru", "Ru", "Ru", "Ru", "Ru", "Ru", "Ru", "Ru", "Ru"], "positions_A": [[-0.095, 5.96, 17.874], [-0.105, 7.363, 18.254], [2.396, 5.956, 17.878], [2.397, 7.357, 18.266], [1.144, 8.086, 18.377], [1.138, 9.518, 18.593], [-0.111, 10.252, 18.587], [-0.115, 11.704, 18.574], [-1.365, 12.421, 18.46], [-1.371, 13.857, 18.207], [3.644, 8.088, 18.374], [3.636, 9.524, 18.575], [2.384, 10.254, 18.592], [2.382, 11.707, 18.584], [1.129, 12.427, 18.473], [1.12, 13.867, 18.249], [-0.125, 14.562, 18.012], [-0.134, 15.997, 17.671], [-1.372, 16.742, 17.609], [-1.346, 18.208, 17.77], [2.373, 14.551, 17.997], [2.374, 15.984, 17.693], [1.129, 16.738, 17.531], [1.156, 18.207, 17.719], [0.026, -0.023, 15.356], [-0.414, 2.593, 15.404], [-1.023, 5.233, 15.404], [-1.493, 7.803, 15.342], [-1.992, 10.368, 15.362], [2.58, 0.739, 15.071], [2.107, 3.334, 15.156], [1.533, 5.953, 15.115], [1.075, 8.573, 15.091], [0.58, 11.158, 15.105], [-1.149, 11.99, 13.418], [0.85, 1.6, 13.418], [0.35, 4.197, 13.418], [-0.15, 6.795, 13.418], [-0.649, 9.392, 13.418], [1.408, 12.689, 13.11], [3.408, 2.299, 13.11], [2.908, 4.897, 13.11], [2.408, 7.494, 13.11], [1.908, 10.092, 13.11], [0.201, 10.992, 11.343], [2.2, 0.602, 11.343], [1.7, 3.199, 11.343], [1.201, 5.797, 11.343], [0.701, 8.394, 11.343], [-2.24, 11.691, 11.029], [-0.241, 1.301, 11.029], [-0.741, 3.899, 11.029], [-1.24, 6.496, 11.029], [-1.74, 9.094, 11.029], [1.551, 9.994, 9.264], [1.051, 12.591, 9.264], [3.051, 2.201, 9.264], [2.551, 4.799, 9.264], [2.051, 7.396, 9.264], [-0.89, 10.693, 8.959], [1.109, 0.303, 8.959], [0.61, 2.901, 8.959], [0.11, 5.498, 8.959], [-0.39, 8.096, 8.959], [2.901, 8.996, 7.274], [2.401, 11.593, 7.274], [4.401, 1.204, 7.274], [3.901, 3.801, 7.274], [3.401, 6.398, 7.274], [0.46, 9.696, 7.01], [-0.04, 12.293, 7.01], [1.96, 1.903, 7.01], [1.46, 4.5, 7.01], [0.96, 7.098, 7.01]]}}, {"contact_thickness": "12 planes", "contact_strains": [0.039, -0.0447], "area_A2": 64.92, "weight": 0.5, "values": {"electron_barrier_eV": 2.341, "hole_barrier_eV": 3.28, "work_function_of_slab_underside_eV": 5.066, "vacuum_level_change_on_adding_sheet_eV": -1.389, "rigid_work_of_separation_J_per_m2": 0.622, "spacing_between_outer_planes_A": 2.829}, "largest_force_eV_per_A": 0.036, "structure_from_learned_potential": {"cell_A": [[4.999, 0.0, 0.0], [-2.499, 12.987, 0.0], [0.0, 0.0, 27.657]], "symbols": ["B", "N", "B", "N", "B", "N", "B", "N", "B", "N", "B", "N", "B", "N", "B", "N", "B", "N", "B", "N", "B", "N", "B", "N", "Ru", "Ru", "Ru", "Ru", "Ru", "Ru", "Ru", "Ru", "Ru", "Ru", "Ru", "Ru", "Ru", "Ru", "Ru", "Ru", "Ru", "Ru", "Ru", "Ru", "Ru", "Ru", "Ru", "Ru", "Ru", "Ru", "Ru", "Ru", "Ru", "Ru", "Ru", "Ru", "Ru", "Ru", "Ru", "Ru", "Ru", "Ru", "Ru", "Ru", "Ru", "Ru", "Ru", "Ru", "Ru", "Ru", "Ru", "Ru", "Ru", "Ru", "Ru", "Ru", "Ru", "Ru", "Ru", "Ru", "Ru", "Ru", "Ru", "Ru"], "positions_A": [[-0.087, 5.97, 19.935], [-0.094, 7.373, 20.31], [2.4, 5.97, 19.928], [2.407, 7.374, 20.307], [1.154, 8.096, 20.425], [1.15, 9.53, 20.649], [-0.099, 10.261, 20.657], [-0.103, 11.714, 20.642], [-1.353, 12.433, 20.527], [-1.358, 13.866, 20.262], [3.655, 8.098, 20.417], [3.65, 9.535, 20.632], [2.398, 10.262, 20.657], [2.395, 11.717, 20.652], [1.141, 12.438, 20.538], [1.134, 13.875, 20.294], [-0.113, 14.572, 20.058], [-0.12, 16.014, 19.739], [-1.356, 16.757, 19.674], [-1.341, 18.223, 19.824], [2.387, 14.563, 20.052], [2.389, 16.0, 19.752], [1.142, 16.751, 19.588], [1.164, 18.224, 19.775], [0.055, -0.006, 17.444], [-0.376, 2.625, 17.506], [-0.995, 5.25, 17.496], [-1.466, 7.835, 17.44], [-1.955, 10.4, 17.453], [2.627, 0.752, 17.168], [2.146, 3.346, 17.254], [1.575, 5.978, 17.216], [1.106, 8.58, 17.189], [0.612, 11.16, 17.191], [-1.149, 11.99, 15.493], [0.85, 1.6, 15.493], [0.35, 4.197, 15.493], [-0.15, 6.795, 15.493], [-0.649, 9.392, 15.493], [1.408, 12.689, 15.187], [3.408, 2.299, 15.187], [2.908, 4.897, 15.187], [2.408, 7.494, 15.187], [1.908, 10.092, 15.187], [0.201, 10.992, 13.412], [2.2, 0.602, 13.412], [1.7, 3.199, 13.412], [1.201, 5.797, 13.412], [0.701, 8.394, 13.412], [-2.24, 11.691, 13.09], [-0.241, 1.301, 13.09], [-0.741, 3.899, 13.09], [-1.24, 6.496, 13.09], [-1.74, 9.094, 13.09], [1.551, 9.994, 11.367], [1.051, 12.591, 11.367], [3.051, 2.201, 11.367], [2.551, 4.799, 11.367], [2.051, 7.396, 11.367], [-0.89, 10.693, 11.037], [1.109, 0.303, 11.037], [0.61, 2.901, 11.037], [0.11, 5.498, 11.037], [-0.39, 8.096, 11.037], [2.901, 8.996, 9.264], [2.401, 11.593, 9.264], [4.401, 1.204, 9.264], [3.901, 3.801, 9.264], [3.401, 6.398, 9.264], [0.46, 9.696, 8.972], [-0.04, 12.293, 8.972], [1.96, 1.903, 8.972], [1.46, 4.5, 8.972], [0.96, 7.098, 8.972], [-0.748, 7.998, 7.264], [-1.248, 10.596, 7.264], [0.752, 0.206, 7.264], [0.252, 2.803, 7.264], [-0.248, 5.401, 7.264], [1.81, 8.698, 7.0], [1.31, 11.295, 7.0], [3.31, 0.905, 7.0], [2.81, 3.503, 7.0], [2.31, 6.1, 7.0]]}, "structure_after_dft": {"cell_A": [[4.999, 0.0, 0.0], [-2.499, 12.987, 0.0], [0.0, 0.0, 27.657]], "symbols": ["B", "N", "B", "N", "B", "N", "B", "N", "B", "N", "B", "N", "B", "N", "B", "N", "B", "N", "B", "N", "B", "N", "B", "N", "Ru", "Ru", "Ru", "Ru", "Ru", "Ru", "Ru", "Ru", "Ru", "Ru", "Ru", "Ru", "Ru", "Ru", "Ru", "Ru", "Ru", "Ru", "Ru", "Ru", "Ru", "Ru", "Ru", "Ru", "Ru", "Ru", "Ru", "Ru", "Ru", "Ru", "Ru", "Ru", "Ru", "Ru", "Ru", "Ru", "Ru", "Ru", "Ru", "Ru", "Ru", "Ru", "Ru", "Ru", "Ru", "Ru", "Ru", "Ru", "Ru", "Ru", "Ru", "Ru", "Ru", "Ru", "Ru", "Ru", "Ru", "Ru", "Ru", "Ru"], "positions_A": [[-0.122, 5.913, 20.004], [-0.134, 7.318, 20.361], [2.367, 5.907, 20.015], [2.368, 7.311, 20.379], [1.115, 8.041, 20.477], [1.11, 9.476, 20.669], [-0.138, 10.208, 20.654], [-0.142, 11.659, 20.628], [-1.391, 12.376, 20.515], [-1.396, 13.813, 20.271], [3.614, 8.043, 20.471], [3.609, 9.481, 20.65], [2.357, 10.21, 20.66], [2.356, 11.662, 20.638], [1.103, 12.382, 20.528], [1.096, 13.822, 20.312], [-0.149, 14.522, 20.097], [-0.155, 15.962, 19.799], [-1.395, 16.704, 19.756], [-1.375, 18.158, 19.928], [2.348, 14.51, 20.072], [2.35, 15.948, 19.789], [1.102, 16.7, 19.662], [1.128, 18.168, 19.824], [0.031, -0.019, 17.408], [-0.419, 2.601, 17.456], [-1.019, 5.231, 17.461], [-1.488, 7.803, 17.394], [-1.99, 10.374, 17.416], [2.588, 0.751, 17.121], [2.104, 3.348, 17.186], [1.544, 5.967, 17.144], [1.084, 8.581, 17.141], [0.587, 11.165, 17.149], [-1.149, 11.99, 15.461], [0.85, 1.6, 15.461], [0.35, 4.197, 15.461], [-0.15, 6.795, 15.461], [-0.649, 9.392, 15.461], [1.408, 12.689, 15.167], [3.408, 2.299, 15.167], [2.908, 4.897, 15.167], [2.408, 7.494, 15.167], [1.908, 10.092, 15.167], [0.201, 10.992, 13.388], [2.2, 0.602, 13.388], [1.7, 3.199, 13.388], [1.201, 5.797, 13.388], [0.701, 8.394, 13.388], [-2.24, 11.691, 13.066], [-0.241, 1.301, 13.066], [-0.741, 3.899, 13.066], [-1.24, 6.496, 13.066], [-1.74, 9.094, 13.066], [1.551, 9.994, 11.352], [1.051, 12.591, 11.352], [3.051, 2.201, 11.352], [2.551, 4.799, 11.352], [2.051, 7.396, 11.352], [-0.89, 10.693, 11.029], [1.109, 0.303, 11.029], [0.61, 2.901, 11.029], [0.11, 5.498, 11.029], [-0.39, 8.096, 11.029], [2.901, 8.996, 9.252], [2.401, 11.593, 9.252], [4.401, 1.204, 9.252], [3.901, 3.801, 9.252], [3.401, 6.398, 9.252], [0.46, 9.696, 8.96], [-0.04, 12.293, 8.96], [1.96, 1.903, 8.96], [1.46, 4.5, 8.96], [0.96, 7.098, 8.96], [-0.748, 7.998, 7.272], [-1.248, 10.596, 7.272], [0.752, 0.206, 7.272], [0.252, 2.803, 7.272], [-0.248, 5.401, 7.272], [1.81, 8.698, 7.003], [1.31, 11.295, 7.003], [3.31, 0.905, 7.003], [2.81, 3.503, 7.003], [2.31, 6.1, 7.003]]}}], "notes_on_the_results": {"notes": ["in the first cell, the atoms of the sheet's lowest plane lie from 2.16 to 3.22 Å over the contact's top plane, and the barriers are means over places that differ by up to 0.68 eV", "in the second cell, the atoms of the sheet's lowest plane lie from 2.24 to 3.24 Å over the contact's top plane, and the barriers are means over places that differ by up to 0.66 eV"]}, "run_times": ["starting structure from the learned potential PET-MAD, 2 runs (74 to 84 atoms): 84 to 91 s each on 16 vCPUs (AMD EPYC).", "r²SCAN+rVV10 relaxation in our DFT code, 2 runs (74 to 84 atoms): 514 to 734 s each on 16 vCPUs (Intel Xeon).", "r²SCAN+rVV10 single point in our DFT code, 2 runs (74 to 84 atoms): 62 to 89 s each on 60 vCPUs (AMD EPYC).", "r²SCAN+rVV10 single points on the whole and its two parts in our DFT code, 2 runs (74 to 84 atoms): 129 to 150 s each on 16 vCPUs (AMD EPYC, Intel Xeon)."]}